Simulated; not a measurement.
{"formula": "MnCoP2", "space_group": "Pmn2_1", "property": "relaxed structure and formation energy", "method": {"name": "r²SCAN", "program": "dft", "known_error": "On magnetic metals in our tests, it missed measured formation enthalpies by 0.08 eV per atom and volumes by 2% on average. Its competing phases and elements may have used any of our builds. Put on one zero, their energies agreed within 0.13 meV per atom in nine of ten, but about one magnetic run in fifty ended in another state."}, "notes": ["A learned potential took the relaxation's first steps, and DFT finished it. No distortion of lower symmetry was looked for, except any that an order of spins or orbitals brings, so the crystal may be unstable against one.", "The hull is built from a list of measured and predicted phases of these elements, in the same method. Most of those were relaxed by a learned potential and then loosely by DFT, which in a few left the potential's cell as it was.", "In our tests the cohesive energies of 22 transition metals missed by 0.4 eV per atom on average, and a compound carries its elements' errors in proportion.", "The states at the Fermi level are averaged over about 0.1 eV.", "A label such as P1 counts that element's sites, in the structure's order.", "r²SCAN puts the magnetic metals Cr, Fe and Co too low in energy beside many of their compounds, so one that has been made can seem unstable, most of all where that element is among its competing phases. In our tests, the formation energies of CoSb, Co₂P, Zr₂Co, HfCo₂, FeGe, FeSi and Cr₃Si lay about 0.1 to 0.2 eV per atom above measured ones, but those of Pt's alloys with Cr or Fe (CrPt₃, FePt, FePt₃ and Fe₃Pt) lay about as far below.", "r²SCAN can give a metal moments that are too large, or that the real one lacks, and can choose the wrong order."], "structure": {"cell": {"a": 3.224, "b": 5.102, "c": 5.672}, "sites": [["Mn", "2a", 0, 0.2464, 0], ["Co", "2a", 0, 0.7515, 0.1024], ["P", "2a", 0, 0.0625, 0.3789], ["P", "2a", 0, 0.5532, 0.7255]], "relaxed_in": "r²SCAN", "before_relaxation": {"source": "a calculated one from the Open Quantum Materials Database", "space_group": "Pmn2_1", "cell": {"a": 3.048, "b": 5.157, "c": 5.789}, "sites": [["Mn", "2a", 0, 0.2467, 0], ["Co", "2a", 0, 0.7492, 0.0963], ["P", "2a", 0, 0.0619, 0.3657], ["P", "2a", 0, 0.5555, 0.731]]}}, "values": {"formation_energy_eV_per_atom": -0.515, "energy_above_hull_meV_per_atom": 69, "cohesive_energy_eV_per_atom": 4.2, "band_gap_eV": 0.0, "states_at_fermi_level_per_eV_per_atom": 0.62, "unenhanced_sommerfeld_coefficient_mJ_per_K2_per_mol_of_atoms": 1.45, "density_g_per_cm3": 6.26, "volume_Å3_per_atom": 11.66, "magnetic_order": "antiferromagnetic", "kind_of_order_is_decided_in_this_method": true, "net_moment_μB_per_formula_unit": 0.0, "dimensions_of_bonding": 3, "is_polar": true, "nearest_neighbours_Å": {"Mn–P": 2.21, "Co–P": 2.23}, "neighbours": {"Mn": "6 P at 2.21 to 2.36 Å and 4 Co (1 at 2.59, 1 at 2.64 and 2 at 2.77 Å) [MnP₆ octahedron, angles 71 to 106°]", "Co": "6 P at 2.23 to 2.37 Å and 4 Mn (1 at 2.59, 1 at 2.64 and 2 at 2.77 Å) [CoP₆ octahedron, angles 71 to 105°]", "P1": "3 Co (1 at 2.23 and 2 at 2.26 Å) and 3 Mn (1 at 2.35 and 2 at 2.36 Å)", "P2": "3 Mn (1 at 2.21 and 2 at 2.30 Å) and 3 Co (2 at 2.35 and 1 at 2.37 Å)"}, "shortest_distances_of_other_pairs_Å": {"Mn–Mn": 3.22, "Co–Co": 3.22}, "lowest_mixture_of_other_formulas": [{"formula": "MnCoP", "space_group": "Pnma", "share_of_atoms": 0.5, "formation_energy_eV_per_atom": -0.642, "structure_is_from": "the Materials Project"}, {"formula": "CoP3", "space_group": "Im-3", "share_of_atoms": 0.333, "formation_energy_eV_per_atom": -0.511, "structure_is_from": "the Materials Project"}, {"formula": "MnP", "space_group": "Pnma", "share_of_atoms": 0.167, "formation_energy_eV_per_atom": -0.558, "structure_is_from": "the Materials Project"}], "energy_above_that_mixture_meV_per_atom": 69}, "notes_on_the_results": {"notes": ["Through its 6 P, Mn shares faces with 2 Co, edges with 2 Mn and 4 Co, and corners with 8 Mn (Mn–P–Mn 122 to 135°) and 4 Co. Through its 6 P, Co shares faces with 2 Mn, edges with 4 Mn and 2 Co, and corners with 4 Mn and 8 Co (Co–P–Co 124 to 134°).", "The formation energy is relative to antiferromagnetic δ-Mn (lower in r²SCAN than its usual form), ferromagnetic fcc Co (lower in r²SCAN than its usual form) and black P (measured enthalpies usually start from red P or else from white P, which lies higher).", "Another structure of this formula, one from the Materials Project in space group Pmc2_1, lies 13 meV per atom below the crystal. That structure has a formation energy of −0.528 eV per atom and 11.7 Å³ per atom, and is listed with 8 atoms in its primitive cell. On its own mesh of k-points, that structure's gap is zero in r²SCAN (a full calculation may find another magnetic order, and a gap that differs by about 1 eV)."]}, "run_times": {"relaxation_and_ground_state": ["The learned potential PET-OMat, first guess at the structure, which DFT may not use (8 atoms): 5 s on 4 vCPUs (AMD EPYC).", "r²SCAN single point, 15 runs (8 atoms): from 14 s (320 k-points, light settings) to 59 s (320 k-points, spin-polarised, light settings) on 4 vCPUs (Intel Xeon), summing to 8.5 min.", "r²SCAN single point, 20 runs (spin-polarised): from 8 s (16 atoms, 180 k-points, light settings) to 86 s (16 atoms, 512 k-points) on 16 vCPUs (Intel Xeon), summing to 8.7 min.", "r²SCAN relaxation, 11 runs: from 15 s (8 atoms, 400 k-points, 7 steps) to 78 s (16 atoms, 6×6×6 k-mesh, spin-polarised, 7 steps) on 16 vCPUs (Intel Xeon), summing to 7.7 min.", "r²SCAN single point, 2 runs (8 atoms, spin-polarised, light settings): 6.7 min (378 k-points) and 8.6 min (320 k-points) on 4 vCPUs (Intel Xeon).", "r²SCAN single point with band energies (16 atoms, 512 k-points, bands at 225 k-points, spin-polarised): 80 s on 16 vCPUs (Intel Xeon).", "Together these used 6.3 vCPU-hours."]}}